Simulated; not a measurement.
{"formula": "Tb3FeB7", "space_group": "Cmcm", "property": "magnetic ground state among collinear orders", "method": {"name": "r²SCAN", "program": "our DFT code", "known_error": "On metals of V to Ni other than oxides and halides in our tests, it told rightly whether a magnet has a net moment or is an antiferromagnet in 82 of 96, made strong magnets' net moments 14% too large on average, and gave moments to 13 of 22 that have no magnetic order. Its competing phases and elements may have used one too. Put on one zero, their energies agreed within 0.13 meV per atom in nine of ten, but about one magnetic run in fifty ended in another state."}, "notes": ["The moments are spins alone, and a site's is that within a sphere whose radius is about 0.4 of its atom's shortest bond.", "A label such as Tb1 counts that element's sites, in the structure's order.", "Moments that are too large can reverse the polarisation's sign, as they do in iron.", "Tb is calculated as trivalent, with its 4f electrons held in the core, so their moment and levels are left out. Its PAW file is pslibrary's, regenerated with an added f projector that was set by agreement with VASP.", "r²SCAN puts the magnetic metals Cr, Fe and Co too low in energy beside many of their compounds, so one that has been made can seem unstable, most of all where that element is among its competing phases.", "In our tests r²SCAN made most magnetic metals' net moments too large, a few by over half. A weak moment can be several times too large, and even a large one may not be real."], "caution": "Some of these results are doubtful; see the notes after them.", "structure": {"cell": {"a": 3.422, "b": 15.77, "c": 9.339}, "sites": [["Tb", "4c", 0, 0.2432, 0.25], ["Tb", "8f", 0, 0.1044, 0.5605], ["Fe", "4c", 0, 0.055, 0.25], ["B", "4c", 0, 0.4613, 0.25], ["B", "8f", 0, 0.2728, 0.5322], ["B", "8f", 0, 0.37, 0.6537], ["B", "8f", 0, 0.4774, 0.6005]], "relaxed_in": "r²SCAN", "starting_structure": "a calculated one from the Materials Project"}, "values": {"magnetic_order_without_4f_moments": "ferromagnetic", "kind_of_order_is_decided_in_this_method": true, "net_moment_without_4f_moments_μB_per_formula_unit": 0.58, "magnetisation_without_4f_moments_T": 0.053, "site_moments_without_4f_moments_μB": {"Tb1": 0.05, "Fe": 0.36}, "spin_polarisation_at_fermi_level_percent_without_4f_moments": -13, "list_of_orders": [{"order": "parallel spins", "energy_meV_per_magnetic_atom": 0}, {"order": "spins opposed in none of the Fe–Fe pairs at 4.98 Å, none at 6.04 Å and all at 7.91 Å", "energy_meV_per_magnetic_atom": 6.2}, {"order": "spins opposed in half of the Fe–Fe pairs at 6.04 Å and none at 7.91 Å (0.2 μB on only half of the Fe)", "energy_meV_per_magnetic_atom": 8.1}, {"order": "spins opposed in all of the Fe–Fe pairs at 4.98 Å, all at 6.04 Å and none at 7.91 Å (0.2 μB on Fe)", "energy_meV_per_magnetic_atom": 11.3}]}, "ground_state": {"method": "r²SCAN", "program": "our DFT code", "energy_above_hull_meV_per_atom": 12}, "notes_on_the_results": {"notes": ["By their coarse meshes of k-points, the list's energies can be several meV off.", "The polarisation is averaged over about 0.1 eV, and is negative since it favours the minority spin.", "DFT often gives a metal weak moments, outside its 4f shells, that the real one lacks, so this one's may not be real.", "This is the lowest state found from 15 collinear starts. The list's distances and energies, per Fe, are from rougher runs with fewer k-points, on the structure relaxed from parallel spins. With the two compared states relaxed and with the full k-points, the best other state lies 5.7 meV per Fe higher. The list leaves out further states, from +11.8 up."]}}